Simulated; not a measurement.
{"formula": "Zn2SeS", "space_group": "P3m1", "property": "point defect", "of": {"defect": "F on Se's site"}, "method": {"name": "HSE06 supercell at one k-point, with the atoms held where r²SCAN left them after a search in PBEsol, and corrected for its size", "program": "VASP 6.6.1, with our DFT code for the band gap and the permittivities, and pydefect 0.10.1 for the correction", "known_error": "Twenty donors' levels were 0.13 eV from measured ones on average, but the eight deeper than 0.1 eV were 0.3 off and the worst 1.2."}, "notes": ["Charges from +1 to −3 were calculated, in a supercell of 48 atoms whose images lie 10.1 Å apart. There, at one mean-value k-point, away from Γ, VASP relaxed 18 defect structures with PBEsol, and then, with r²SCAN, the best at each charge that the defect held. A relaxation stops, often at its first step in the second functional, once it is predicted to gain under 4 meV more in the first or 8 meV in the second, and that gain is counted. One that runs out of steps may have up to 50 meV left. The size correction (after Kumagai and Oba) uses a static permittivity of 8.7 to 9.2 by axis.", "Only the nearest neighbours are listed, so longer bonds may be left out.", "The remaining notes are on the crystal's structure and ground state.", "The gap in r²SCAN is typically 20 to 30% too narrow, by our tests."], "caution": "Some of these results are doubtful; see the notes after them.", "structure": {"cell": {"a": 3.903, "c": 6.411}, "sites": [["Zn", "1a", 0, 0, 0], ["Zn", "1b", "1/3", "2/3", 0.4775], ["Se", "1a", 0, 0, 0.6166], ["S", "1b", "1/3", "2/3", 0.1136]], "relaxed_in": "r²SCAN", "starting_structure": "a calculated one from the Open Quantum Materials Database"}, "values": {"host_band_gap_eV": 2.66, "stable_charges": [1, -1], "transition_levels": [{"charges": "+1/-1", "above_valence_band_eV": 2.2, "below_conduction_band_eV": 0.46}]}, "ground_state": {"method": "r²SCAN", "program": "our DFT code", "energy_above_hull_meV_per_atom": 16, "magnetic_order": "none"}, "notes_on_the_results": {"notes": ["VASP then ran HSE06 on four of the defect's structures and on the perfect cell, with the atoms held. Those are the states that were stable in r²SCAN or might become so, and the hybrid hasn't tested any other charge. The valence-band top is the perfect cell's highest level, moved by r²SCAN's step from its k-point to the true top, and the gap of 2.7 eV is HSE06's by our DFT code.", "As the Fermi level rises through the gap, the defect's charge goes from +1 to −1. (+1/−1) lies 2.20 eV above the valence-band top and 0.46 eV below the conduction-band bottom. It takes more than one electron at once (negative U), and there the charge 0 lies 0.40 eV higher.", "Counting from the valence-band top, the study from r²SCAN's energies, in the same gap, has (+1/−1) at 2.08 eV.", "At a charge of +1, it has 3 Zn at 2.15 to 2.20 Å, where Se had 4 Zn at 2.42 to 2.46 Å (of which 1 Zn is now 3.75 Å away), and lies 0.6 Å off the site. At a charge of −1, it has 3 Zn at 1.97 to 2.30 Å, where Se had 4 Zn at 2.42 to 2.46 Å (of which 1 Zn is now 3.05 Å away), and lies 1.2 Å off the site, and 3 Zn atoms have moved 0.6 to 0.7 Å towards the defect's site.", "HSE06 often makes so wide a gap too narrow, by a few tenths of an eV or, in the widest, by over 2 eV, so levels may lie further from one edge or both than is given, and one just inside the true gap may be missed.", "The remaining notes are on the crystal's structure and ground state.", "Another structure of this formula, one from the Materials Project in space group P-4m2, lies 6 meV per atom below the crystal."]}, "run_times": {"this_property": ["Our DFT code, r²SCAN single point (4 atoms, 144 k-points): 4 s on 4 vCPUs (AMD EPYC).", "Our DFT code, HSE06 single point (4 atoms, 144 k-points): 11 s on 16 vCPUs (AMD EPYC).", "Our DFT code, r²SCAN single point with band energies (4 atoms, 288 k-points, bands at 4 k-points): 7 s on 4 vCPUs (AMD EPYC).", "Our DFT code, r²SCAN DFPT Γ-point phonons, permittivity and Born charges with their ground state (4 atoms, 240 k-points, further k-points of its own for the field's response): 36 s on 4 vCPUs (AMD EPYC).", "pydefect, finite-size charge corrections, 25 runs: 2 to 3 s each on 4 vCPUs, summing to 64 s.", "Its runs, timed or not, include those on the perfect crystal, and the semilocal search for the defect's structures."]}}